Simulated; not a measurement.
{"formula": "CdSiO3", "space_group": "P2_1/c", "property": "relaxed structure and ground state", "method": {"name": "r²SCAN+D4", "program": "dft", "in_general": "The crystal is relaxed with density functional theory in a plane-wave PAW code, using r²SCAN+D4, with spin. That is r²SCAN, a meta-GGA functional, with the D4 correction for dispersion forces. DFT starts from a learned potential's guess (PET-MAD or PET-OMat) where that lies near the starting structure, and from the starting structure too where the guess goes far. A few collinear magnetic orders are tried wherever a moment survives, and the relaxation keeps the starting symmetry unless such an order lowers it. All this is at 0 K, for perfectly ordered crystals, without zero-point energy, spin–orbit coupling or a Hubbard U. D4 adds an attraction between pairs of atoms, whose strength goes by their elements, their numbers of neighbours and their estimated charges, and a term for triples. For many elements the pairs' strength can change abruptly with the number of neighbours, which put steps of up to 40 meV per atom in the energies of their measured crystals as we scaled the cells. Such steps turned up with Be, Na, Mg, K, Ca, Cr, Mn, Fe, Co, Ni, Rb, Sr, Tc, Ru, Pd, In, Sn, Cs, Ba, Eu, Re, Os, Tl and Pb, though seldom with some of them. Smaller ones, of up to about 7 meV per atom, also turned up with some of the other elements, most often Mo and W."}, "structure": {"cell": {"a": 6.953, "b": 7.265, "c": 15.028, "beta": 94.71}, "sites": [["Cd", "4e", 0.0112, 0.1244, 0.2484], ["Cd", "4e", 0.251, 0.6285, 0.5999], ["Cd", "4e", 0.2537, 0.1202, 0.6015], ["Si", "4e", 0.239, 0.1612, 0.9101], ["Si", "4e", 0.2396, 0.5888, 0.9103], ["Si", "4e", 0.4545, 0.6241, 0.3008], ["O", "4e", 0.0429, 0.1239, 0.8463], ["O", "4e", 0.0421, 0.6284, 0.8484], ["O", "4e", 0.2261, 0.1191, 0.0136], ["O", "4e", 0.2297, 0.6293, 0.0146], ["O", "4e", 0.3003, 0.1246, 0.401], ["O", "4e", 0.3054, 0.6246, 0.213], ["O", "4e", 0.3161, 0.1258, 0.2052], ["O", "4e", 0.4158, 0.6975, 0.8661], ["O", "4e", 0.4162, 0.0544, 0.8654]], "relaxed_in": "r²SCAN+D4", "starting_structure": "a measured one from the Crystallography Open Database", "before_relaxation": {"space_group": "P2_1/c", "cell": {"a": 6.946, "b": 7.256, "c": 15.07, "beta": 94.79}, "sites": [["Cd", "4e", 0.0123, 0.1239, 0.2485], ["Cd", "4e", 0.2496, 0.6279, 0.5987], ["Cd", "4e", 0.2537, 0.1199, 0.6015], ["Si", "4e", 0.2385, 0.1612, 0.9101], ["Si", "4e", 0.2394, 0.5902, 0.9106], ["Si", "4e", 0.4539, 0.6233, 0.3014], ["O", "4e", 0.0431, 0.1232, 0.8463], ["O", "4e", 0.0428, 0.6305, 0.8491], ["O", "4e", 0.2259, 0.1201, 0.0132], ["O", "4e", 0.2314, 0.6289, 0.0148], ["O", "4e", 0.2977, 0.1239, 0.4004], ["O", "4e", 0.3046, 0.6241, 0.2141], ["O", "4e", 0.3173, 0.1255, 0.2045], ["O", "4e", 0.4158, 0.6982, 0.8667], ["O", "4e", 0.4167, 0.0551, 0.8659]]}}, "values": {"volume_Å3_per_atom": 12.61, "density_g_per_cm3": 4.96, "formation_energy_eV_per_atom": -2.402, "band_gap_eV": 3.36, "least_direct_gap_eV": 3.4, "magnetic_order": "none"}, "measured": ["Measured at an unlisted temperature: a = 6.946 Å, b = 7.256 Å, c = 15.070 Å and β = 94.79° (Weil, Acta Crystallographica E, 2005; COD 2206022). The relaxed volume is the same. In the measured cell, the relaxed fractional coordinates put every atom within 0.02 Å of its measured place."], "notes_on_the_results": {"notes": ["Relaxed CdSiO₃: space group P2_1/c, 60 atoms in the primitive cell, 12.61 Å³ per atom, 4.96 g/cm³", "Neighbours: Cd1, Cd2 and Cd3 have 6 O at 2.17 to 2.48 Å [CdO₆ octahedron, uneven bonds, angles 64 to 110°; more O from 2.92 Å]. Si1, Si2 and Si3 have 4 O at 1.59 to 1.66 Å [SiO₄ tetrahedron, angles 102 to 122°]. O1, O2, O6 and O7 have 1 Si at 1.61 to 1.62 Å and 3 Cd at 2.25 to 2.48 Å. O3 and O4 have 1 Si at 1.59 to 1.60 Å and 2 Cd at 2.17 to 2.31 Å. O5 has 2 Si at 1.62 Å (147° apart). O8 and O9 have 2 Si at 1.64 to 1.66 Å (140 to 141° apart) and 1 Cd at 2.38 to 2.39 Å. The shortest Cd–Si distance is 3.04 Å, Si–Si 3.11 Å and Cd–Cd 3.43 Å.", "Formation energy: −2.402 eV per atom, from hcp Cd (space group P6_3/mmc), Si (space group Fd-3m) and O₂ molecules.", "Magnetism: no moments survive from a start with parallel spins.", "Band gap (r²SCAN+D4): 3.36 eV, indirect, from a point near k = (0.46, 0, 0.33) to Γ. The least direct gap is 3.40 eV, at Γ. Here k is in the reciprocal axes of the conventional cell."]}, "run_times": {"this_calculation": ["The learned potential PET-MAD, first guess at the structure, which DFT may not use (60 atoms): 13 s on 4 vCPUs (Intel Xeon).", "r²SCAN+D4 single point, 2 runs (60 atoms): 18 s (18 k-points, spin-polarised) and 24 s (60 k-points) on 16 vCPUs (AMD EPYC).", "r²SCAN+D4 relaxation (60 atoms, 18 k-points, 6 steps): 18 s on 16 vCPUs (AMD EPYC).", "r²SCAN+D4 single point with band energies, 3 runs (60 atoms, 18 k-points): from 14 s to 42 s (both of those: bands at 11 k-points) on 16 vCPUs, summing to 96 s.", "Together these used 42 vCPU-minutes."]}}